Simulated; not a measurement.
{"formula": "ReCl6", "space_group": "R-3", "property": "electric field gradients and quadrupole couplings", "method": {"name": "r²SCAN+rVV10", "program": "dft", "known_error": "In our tests on 74 crystals, none a known magnet or with a U, 83 quadrupole couplings lay typically 10% from the measured ones, but small ones can be far off, and in four salts with nearly degenerate d orbitals Fe's Mössbauer splittings were mostly 1.6 to 3 times too large."}, "notes": ["The gradients are for atoms at rest. Vzz is the tensor's principal value of largest size. A coupling is the size of eQVzz/h, for the isotope's tabulated quadrupole moment Q (Stone, IAEA, INDC(NDS)-0833, 2021). The gradients are calculated with harder PAW data than usual, which can change the gradients at elements other than Re by about a tenth.", "Spin–orbit coupling is left out, which can move the gradients at and beside Re. In our tests it moved some heavy elements' by next to nothing, and Bi's in Bi₂Se₃ by over half.", "The gradients are those of the magnetic state, whose order, uneven filling of the orbitals or slight distortion can give a site a gradient or an asymmetry that the structure's symmetry forbids. Where it makes a site's atoms differ, the largest is given. An NQR line leaves out the hyperfine field of that order, which would split it.", "The remaining notes are on the crystal's structure and ground state.", "The crystal's molecules are separate and have unpaired electrons, so the run could miss a gap that needs those to stay on their own molecules, or the molecules to distort or pair up.", "Without a U, r²SCAN+rVV10 can turn an insulating oxide or halide with moments into a metal.", "The magnetic orders were compared without spin–orbit coupling, which is strong on Re, and can change which is lowest.", "r²SCAN+rVV10 can give a metal moments that are too large, or that the real one lacks, and can choose the wrong order."], "caution": "Some of these results are doubtful; see the notes after them.", "values": {"sites": {"Re": {"Vzz_1e21_V_per_m2": -2.4, "asymmetry": 0.0, "Vzz_axis": "along c", "isotope": "187Re", "quadrupole_coupling_size_MHz": 112, "highest_NQR_line_MHz": 33.7}, "Cl": {"Vzz_1e21_V_per_m2": 12.1, "asymmetry": 0.12, "isotope": "35Cl", "quadrupole_coupling_size_MHz": 23.9, "highest_NQR_line_MHz": 12.0}}}, "structure": {"cell": {"a": 5.942, "c": 16.279}, "sites": [["Re", "3a", 0, 0, 0], ["Cl", "18f", 0.0049, 0.3163, 0.0806]], "relaxed_in": "r²SCAN+rVV10", "starting_structure": "a calculated one from the Materials Project"}, "ground_state": {"method": "r²SCAN+rVV10", "program": "dft", "energy_above_hull_meV_per_atom": 0, "magnetic_order": "ferromagnetic"}, "notes_on_the_results": {"notes": ["By Löwdin's projections, Re's d orbitals hold 5.19 electrons, and dxy + dx²−y² − (dxz + dyz)/2 − dz² is −0.04, with z along the axis of Vzz. These counts move charge from anions to cations, so they compare only between sites with like neighbours, and to about 0.03 electron. A positive imbalance makes Vzz more positive, but uneven p orbitals, which aren't counted, often outweigh it.", "At Cl, a coarser mesh of k-points may change the gradient by up to a quarter, or by 0.04 × 10²¹ V/m² where it is small.", "The remaining notes are on the crystal's structure and ground state.", "The Re ions lie on a symmetry axis and, by a rough count from the net moment, may have their d level partly filled. Uniform strains that split it led to no clearly lower state, but no run started from a Jahn–Teller distortion that alternates from ion to ion. So r²SCAN+rVV10 could have missed a gap that needs such a distortion, or an order of the orbitals or charges."]}, "run_times": {"this_property": ["r²SCAN+rVV10 single point with electric field gradients, 2 runs (7 atoms, spin-polarised, 800 eV cutoff): 73 s (11×11×11 k-mesh) and 2.5 min (14×14×14 k-mesh) on 16 vCPUs (AMD EPYC).", "r²SCAN+rVV10 single point (7 atoms, 784 k-points, spin-polarised): 29 s on 16 vCPUs (AMD EPYC).", "Together these used 67 vCPU-minutes."]}}